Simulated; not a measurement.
{"formula": "Sc2TiRh3", "space_group": "P4/mmm", "property": "optical response and colour of a metal", "method": {"name": "r²SCAN", "program": "dft", "known_error": "In our tests on 21 metals, its reflectance near 633 nm missed the measured one by 4 percentage points in the median, but by 19 to 28 in copper, TiN and AuAl₂, and in an earlier test by 38 in VN."}, "notes": ["The spectrum is that of independent particles, without local fields or spin–orbit coupling. The free electrons' damping isn't calculated, but taken as 0.1 eV. The transitions between bands are smeared by 0.1 eV, and their lifetimes, which would smooth peaks and dips, are left out.", "A reflectance is a flat surface's at normal incidence, and the colour is that of its mirror reflection in daylight. They and ε are means over polarisations. The film is free-standing and has that mean ε, and the sunlight is AM1.5G. The sphere is far smaller than the wavelength, and a value for a range is a mean over photon energy. The dip is the lowest clear local minimum from 390 to 750 nm, and its place is only rough.", "The lowest plasmon is taken as the first energy at which ε₁ rises through zero with an ε₂ under 2, or under 5 if that zero is sharp. The strongest peak of energy loss can lie far higher. Over 8 eV ε₁ often grazes zero, so the plasmon can be many eV wide, and another zero could have counted. Its energy hasn't been tested against measurement."], "structure": {"cell": {"a": 3.122, "c": 9.85}, "sites": [["Sc", "2g", 0, 0, 0.3319], ["Ti", "1a", 0, 0, 0], ["Rh", "1d", 0.5, 0.5, 0.5], ["Rh", "2h", 0.5, 0.5, 0.1515]], "relaxed_in": "r²SCAN", "starting_structure": "a calculated one from the Alexandria database"}, "values": {"unscreened_plasma_energy_of_free_electrons_eV": 4.41, "least_unscreened_plasma_energy_over_polarisations_eV": 3.76, "polarisation_of_plasmon_and_onset": "along c", "lowest_plasmon_eV": 11.25, "interband_onset_eV": null, "reflectance_percent": {"450 nm": 41, "550 nm": 39, "633 nm": 49, "650 nm": 51}, "permittivity_at_633_nm": {"ε1": -1.4, "ε2": 12}, "dip_in_reflectance": {"wavelength_nm": 510, "reflectance_percent": 37}, "interband_ε2": {"0.5 eV": 62, "0.75 eV": 46, "1 eV": 37, "1.25 eV": 26, "1.5 eV": 18, "2 eV": 12, "3 eV": 13, "5 eV": 13}, "plasmonic_quality_−ε1/ε2_at_633_nm": 0.12, "colour_CIELAB": {"L*": 70, "a*": 8, "b*": 0, "C*": 8}, "sunlight_absorbed_by_an_opaque_piece_percent": 44, "daylight_through_a_10_nm_film_percent": 38, "width_of_hyperbolic_range_eV": 0.0, "absorption_of_a_small_sphere_in_water_um2_per_um3": {"400 to 700 nm": 15, "700 to 1350 nm": 6.1}, "mean_interband_ε2_from_800_to_2500_nm": 36}, "ground_state": {"method": "r²SCAN", "program": "dft", "energy_above_hull_meV_per_atom": 18, "magnetic_order": "none"}, "notes_on_the_results": {"notes": ["The free electrons' plasma energy is 4.41 eV (3.8 across c and 5.5 along c). The plasmon is given for light polarised along c, where the crystal conducts best. That polarisation's ε₁ first rises through zero at 2.16 eV, but with an ε₂ of 8.3 that is too damped to count as a plasmon. The lowest zero that is sharp, or has little loss, is the plasmon at 11.25 eV.", "Up to 8 eV, the mean ε₂ of the transitions between bands has a local peak of 23 at 4.0 eV. For light polarised along c, the ε₂ of the transitions between bands is already over 1 at 0.3 eV, the lowest energy that is looked at, so no onset is given. A clear window, in which it stays under 1 just above the plasmon, is looked for only where the plasmon lies under 5 eV.", "Between 0.5 and 5 eV, a small sphere of it in water absorbs with its most prominent peak at 2.10 eV, where its cross-section for each volume is 18 μm² per μm³ and ε is −0.85 + 8.7i for the polarisation that absorbs most. By 5 eV that cross-section has risen further, to 41. The sphere's plasmon needs ε₁ near −3.5 and a small ε₂.", "From 2.00 eV to 2.16 eV, ε₁ is negative for one polarisation and positive for another, and that is the widest of several such stretches. But to count as hyperbolic it has to be larger in size than ε₂ in both, and no such range is 0.05 eV wide. Within that stretch it comes nearest at 2.08 eV, where ε is 1.5 + 13i across c and −1.1 + 8.8i along c."]}, "run_times": {"this_property": ["r²SCAN single point with independent-particle optics (6 atoms, 588 k-points, 147-point k-mesh for the optics, 104 bands, k·p interpolation between the k-points): 62 s on 4 vCPUs (AMD EPYC)."]}}